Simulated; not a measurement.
{"formula": "KPbBr3", "space_group": "R3c", "property": "refractive index and optical absorption", "method": {"name": "r²SCAN with spin–orbit coupling, by independent particles, with the shift that would give HSE06's gap without the coupling, and without excitons, local fields or phonons", "program": "dft", "known_error": "In our tests it missed 15 measured gaps of compounds of Tl, Pb or Bi by 0.4 eV on average, mostly too low, and eight refractive indices were 4% too high."}, "notes": ["Each transition is smeared by 0.1 eV, which limits how well an onset is placed.", "If this is a halide perovskite, its gap with the coupling is far too narrow: in our tests by 0.5 eV with germanium, and in static cubic cells by 1.1 to 2.1 with tin and 1.5 with lead.", "The remaining notes are on the crystal's structure and ground state.", "Without spin–orbit coupling, the gap in r²SCAN+rVV10 of a halide of Tl or Pb is typically about 10% too narrow.", "With spin–orbit coupling a gap in r²SCAN+rVV10 is usually too narrow, so it needn't be nearer the real one than the gap without."], "caution": "The crystal's structure or ground state is in some doubt; see the notes after the results.", "values": {"refractive_index_at_long_wavelengths": 2.04, "electronic_permittivity": 4.17, "refractive_index_at_589_nm": 2.26, "refractive_index_at_589_nm_by_polarisation": {"across c": 2.27, "along c": 2.23}, "birefringence_at_long_wavelengths": 0.023, "birefringence_at_589_nm": 0.042, "abbe_number": null, "onset_of_direct_absorption_at_1_per_μm_eV": 2.2, "onset_above_band_gap_eV": 0.07, "onset_of_direct_absorption_at_10_per_μm_eV": 3.04, "direct_absorption_at_589_nm_per_μm": 0, "efficiency_of_an_ideal_solar_cell_0.5_μm_thick_by_direct_absorption_percent": 17.4}, "structure": {"cell": {"a": 8.018, "c": 20.075}, "sites": [["K", "6a", 0, 0, 0], ["Pb", "6a", 0, 0, 0.2128], ["Br", "18b", 0.0617, 0.3541, 0.2856]], "relaxed_in": "r²SCAN+rVV10", "starting_structure": "a calculated one from the Alexandria database"}, "ground_state": {"method": "r²SCAN+rVV10", "program": "dft", "energy_above_hull_meV_per_atom": 41, "magnetic_order": "none"}, "notes_on_the_results": {"notes": ["Every transition is moved up by 0.30 eV, which without the coupling would make the least direct gap 3.27 eV, as in HSE06. The coupling narrows r²SCAN's least direct gap by 1.12 eV, to 1.85 eV, which the shift makes 2.15 eV. It narrows r²SCAN's band gap by 1.14 eV, and the same change turns the 3.27 eV in HSE06 into 2.13 eV.", "The polarisations' onsets lie close together: their spread, from where one reaches 1 per μm to where all do, is 0.04 eV.", "Up to 9 eV, the mean ε₂, smoothed by 0.1 eV, has peaks of 3.2 at 3.7 eV and 5.2 at 4.4 eV.", "The mean index rises by 0.1660 from 656 to 486 nm, for an Abbe number of 7.6, which doesn't count, since the crystal absorbs at or near those wavelengths.", "Sunlight (AM1.5G) offers 11.9 mA/cm² above the band gap of 2.13 eV, of which a film 500 nm thick on a mirror, with no reflection at its front, absorbs 10.3. With only the radiative loss of a perfect absorber with that gap, a film's efficiency would be 17.4%.", "Without the coupling, by the same functional and shift, absorption would reach 1 per μm at 3.27 eV, which is at its band gap of 3.27 eV; the spread between polarisations would be 0.08 eV; the index at 589 nm would be 2.09; the Abbe number would be 11.7; a film's efficiency would be 2.3%.", "The remaining notes are on the crystal's structure and ground state.", "Another structure of this formula, one built by analogy in space group Pnma, lies 38 meV per atom below the crystal."]}, "run_times": {"this_property": ["r²SCAN single point, 2 runs (10 atoms): 9 s (3×3×3 k-mesh) and 18 s (5×5×5 k-mesh) on 4 vCPUs (Intel Xeon).", "r²SCAN single point with band energies, 4 runs (10 atoms, 3×3×3 k-mesh): from 11 s (bands at 3 k-points) to 23 s (bands at 35 k-points) on 4 vCPUs (Intel Xeon), summing to 62 s.", "HSE06 single point with band energies (10 atoms, 3×3×3 k-mesh, bands at 1 k-point): 15 s on 16 vCPUs (Intel Xeon).", "r²SCAN+SOC single point with band energies (10 atoms, 3×3×3 k-mesh, with a search for the band edges over many further k-points): 13 s on 16 vCPUs (Intel Xeon).", "r²SCAN+SOC single point with independent-particle optics (10 atoms, 50 k-points, 3,200-point k-mesh for the optics, 216 bands): 13 min on 16 vCPUs (Intel Xeon).", "r²SCAN single point with independent-particle optics (10 atoms, 50 k-points, 3,200-point k-mesh for the optics, 108 bands): 76 s on 16 vCPUs (AMD EPYC).", "r²SCAN single point with independent-particle optics (10 atoms, 4×4×4 k-mesh, 108 bands, k·p interpolation between the k-points): 66 s on 4 vCPUs (Intel Xeon).", "Together these used 4.0 vCPU-hours."]}}